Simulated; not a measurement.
{"formula": "Pd4AuGaP", "space_group": "P4/mmm", "property": "relaxed structure and formation energy", "method": {"name": "r²SCAN", "program": "dft", "known_error": "On alloys and other crystals with few anions or none in our tests, it missed measured formation enthalpies by 0.05 eV per atom and volumes by 1.5% on average. Its competing phases and elements may have used any of our builds. Put on one zero, their energies agreed within 0.13 meV per atom in nine of ten, but about one magnetic run in fifty ended in another state."}, "notes": ["A learned potential took the relaxation's first steps, and DFT finished it. No distortion of lower symmetry was looked for, except any that an order of spins or orbitals brings, so the crystal may be unstable against one.", "The values with spin–orbit coupling rest on a further run, with no atom moved. All the others leave it out.", "The hull is built from a list of measured and predicted phases of these elements, in the same method. Most of those were relaxed by a learned potential and then loosely by DFT, which in a few left the potential's cell as it was.", "In our tests the cohesive energies of 22 transition metals missed by 0.4 eV per atom on average, and a compound carries its elements' errors in proportion.", "The states at the Fermi level are averaged over about 0.1 eV.", "Our list of phases has no other structure of this formula, so none was compared."], "values": {"formation_energy_eV_per_atom": -0.481, "energy_above_hull_meV_per_atom": 28, "cohesive_energy_eV_per_atom": 4.2, "band_gap_eV": 0.0, "states_at_fermi_level_per_eV_per_atom": 0.3, "unenhanced_sommerfeld_coefficient_mJ_per_K2_per_mol_of_atoms": 0.7, "density_g_per_cm3": 11.26, "volume_Å3_per_atom": 15.24, "magnetic_order": "none", "formation_energy_with_spin_orbit_eV_per_atom": -0.482, "band_gap_with_spin_orbit_eV": 0.0, "states_at_fermi_level_with_spin_orbit_per_eV_per_atom": 0.3, "dimensions_of_bonding": 3, "is_polar": false, "nearest_neighbours_Å": {"Pd–P": 2.42, "Au–Ga": 2.78}, "neighbours": {"Pd": "2 P at 2.42 Å (109° apart), 5 Pd (4 at 2.78 and 1 at 2.83 Å), 2 Au at 2.83 Å and 2 Ga at 2.83 Å", "Au": "4 Ga at 2.78 Å and 8 Pd at 2.83 Å [cuboctahedron]", "Ga": "4 Au at 2.78 Å and 8 Pd at 2.83 Å [cuboctahedron]", "P": "8 Pd at 2.42 Å [PPd₈ cube]"}, "shortest_distances_of_other_pairs_Å": {"Au–Au": 3.93, "Ga–Ga": 3.93}, "lowest_mixture_of_other_formulas": [{"formula": "Pd5GaP", "space_group": "P4/mmm", "share_of_atoms": 0.429, "formation_energy_eV_per_atom": -0.585, "structure_is_from": "the Materials Project"}, {"formula": "Pd6Ga2P", "space_group": "P-62m", "share_of_atoms": 0.367, "formation_energy_eV_per_atom": -0.62, "structure_is_from": "Alexandria"}, {"formula": "Au", "share_of_atoms": 0.143}, {"formula": "PdP2", "space_group": "C2/c", "share_of_atoms": 0.061, "formation_energy_eV_per_atom": -0.497, "structure_is_from": "the Materials Project"}], "energy_above_that_mixture_meV_per_atom": 28}, "structure": {"cell": {"a": 3.934, "c": 6.895}, "sites": [["Pd", "4i", 0, 0.5, 0.2947], ["Au", "1a", 0, 0, 0], ["Ga", "1c", 0.5, 0.5, 0], ["P", "1b", 0, 0, 0.5]], "relaxed_in": "r²SCAN", "before_relaxation": {"source": "a calculated one, made by putting other elements into a structure from the Materials Project or the Crystallography Open Database and relaxing it with the learned potential PET-OMat", "space_group": "P4/mmm", "cell": {"a": 3.955, "c": 6.975}, "sites": [["Pd", "4i", 0, 0.5, 0.2958], ["Au", "1a", 0, 0, 0], ["Ga", "1c", 0.5, 0.5, 0], ["P", "1b", 0, 0, 0.5]]}}, "notes_on_the_results": {"notes": ["The formation energy is relative to fcc Pd (ferromagnetic in r²SCAN, unlike the real metal; the moments lower that metal by about 10 meV per Pd atom), fcc Au, α-Ga and black P (measured enthalpies usually start from red P or else from white P, which lies higher).", "No lower state came from starting with parallel spins."]}, "run_times": {"relaxation_and_ground_state": ["The learned potential PET-MAD, first guess at the structure, which DFT may not use (7 atoms): 9 s on 4 vCPUs (Intel Xeon).", "r²SCAN single point, 5 runs (7 atoms): from 8 s (294 k-points, light settings) to 16 s (810 k-points) on 4 vCPUs (Intel Xeon), summing to 62 s.", "r²SCAN relaxation (7 atoms, 384 k-points, 5 steps): 19 s on 4 vCPUs (Intel Xeon).", "r²SCAN relaxation (7 atoms, 810 k-points, 4 steps): 17 s on 16 vCPUs (Intel Xeon).", "r²SCAN single point with band energies (7 atoms, 392 k-points, bands at 205 k-points): 22 s on 4 vCPUs (Intel Xeon).", "r²SCAN single point with density of states (7 atoms, 216 k-points, 1,728-point k-mesh for the density of states): 21 s on 4 vCPUs (Intel Xeon).", "r²SCAN+SOC single point with density of states (7 atoms, 216 k-points, 1,728-point k-mesh for the density of states): 16 s on 16 vCPUs (Intel Xeon).", "Together these used 18 vCPU-minutes."]}}